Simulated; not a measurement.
{"material": "amorphous SiO₂/largely crystalline HfO₂ with an oxide layer of 75% Ca and 25% W", "family": "dipole layers between amorphous silica and largely crystalline hafnia", "design": {"dopant": "W", "codopant": "Ca", "share": 75}, "added_cations_1e14_per_cm2": {"Ca": 5.44, "W": 1.81}, "method": "Learned potentials made this structure. NEP89 quenched the two films, and PET-MAD relaxed them, and then, with every mass set to 25 u, melted the middle of the stack at 5000 K, held it at 3200 K for 4.5 ps, cooled it to 1400 K in 9 ps and then to 100 K, and relaxed it. r²SCAN at 500 eV (PAW, Γ point, dipole correction) then relaxed it for up to 12 steps, towards 0.12 eV/Å. Atoms tagged 0 stayed where the potentials put them, and those tagged 2 moved as one body. The undoped stacks' and crystalline oxides' values were calculated beforehand in the DFT code, with the same PAW files. A threshold shift is the vacuum step of a blank, which is the same stack with a layer of HfO₂, less this stack's.", "check_against_measurements": "This method missed its check: for six elements, differences between mean shifts were 0.32 V off, where 0.25 was allowed and predicting no change gives 0.44. That supports a large change's direction, and not its size. The other quantities are unchecked. No measured shift was compared for Ca. No measured shift was compared for W.", "limits": "There is no silicon channel, gate metal or fixed charge, and the layer was put at the interface by hand. The potentials have no explicit long-range electrostatics. PET-MAD's energies favour large dipoles more than r²SCAN's do, so it probably exaggerates differences between layers. The slab's free faces can set its gap. The melt's height is fixed by an assumed volume for each oxide, which the added thickness mostly repeats.", "note": "This is one small glass. Its step scatters from glass to glass by 0.6 to 1.2 V, depending on the layer, so only the mean of many is a prediction. A state's shares are as the DFT code divides it among the atoms, and another division would give other shares.", "zero_of_the_shifts": "The blank only adds HfO₂ to HfO₂, which should shift nothing, yet its vacuum step lies 0.26 ± 0.05 V from that of the stack with no layer, for an unknown cause. So the zero of these shifts is unsure by about that much, and those from the blank were mostly more negative than the measured ones.", "threshold_shift_of_all_cells_V": {"mean": -0.67, "standard_error": 0.084, "cells": 128, "mean_from_the_stack_with_no_layer": -0.406}, "r2SCAN": {"vacuum_step_hafnia_less_silica_eV": -2.024, "slab_gap_eV": 2.958, "highest_filled_state_shares": {"Si": 0.04, "O": 0.94, "Hf": 0.0, "Ca": 0.01, "W": 0.0}, "lowest_empty_state_shares": {"Si": 0.01, "O": 0.38, "Hf": 0.05, "Ca": 0.0, "W": 0.55}, "threshold_shift_V": -0.068, "largest_force_left_eV_per_angstrom": 0.677, "dopants": {"Ca": {"effective_coordination_number": 4.76, "oxygen_bond_angstrom": 2.317, "share_of_its_oxygens_on_Si": 0.4, "share_of_its_oxygens_on_Hf": 0.48}, "W": {"effective_coordination_number": 4.23, "oxygen_bond_angstrom": 1.819, "share_of_its_oxygens_on_Si": 0.11, "share_of_its_oxygens_on_Hf": 0.44}}, "Si_O_Si_bridges": 45, "oxygens_on_one_Si": 6, "O_O_bonds": 0}, "structure_from_the_learned_potentials": {"cell_angstrom": [10.5, 10.5, 29.0], "elements": "Si O Si Si Si O O O O Si O O Si O O O O O Si O O Si O O Si Si O Si O Si O O O O Si O O Si O Si O O O Si Si O Si Si Si O Si O O O Si O O O O O O O O Si O O O O O Si O O O Hf Hf Hf Hf Hf Hf O Hf O Hf O O O O O Hf Hf O O O O Hf O O O Hf O O O O O Hf O O O O Hf Hf Hf Hf O O O O O O O O Hf O Hf O O O Hf O O O O Hf O O O O Hf O Hf O O Hf O Ca O O O O O Ca W O W O O O O Ca Ca O Ca Ca O", "tags": "11110110001110111110001100100110001001000111100100111100011001000011011112122121111121212221122221111212121121221211221111211221112211222222122211111111111111111111", "positions_angstrom": [[10.054, 9.733, 13.198], [9.01, 10.402, 12.147], [6.505, 7.531, 11.747], [2.181, 7.086, 9.348], [8.864, 7.868, 6.28], [9.875, 2.315, 12.29], [1.245, 5.803, 9.716], [5.533, 2.681, 6.617], [7.373, 4.471, 5.977], [2.384, 2.802, 8.833], [3.436, 9.326, 12.723], [9.46, 4.347, 10.214], [4.834, 4.98, 11.512], [10.433, 10.126, 8.508], [4.559, 10.027, 10.394], [8.871, 1.242, 9.791], [9.467, 7.649, 10.175], [3.172, 1.622, 9.607], [8.13, 7.43, 9.374], [9.747, 3.645, 5.328], [7.304, 3.575, 8.421], [9.928, 2.061, 5.708], [5.27, 6.454, 11.996], [0.906, 9.355, 12.377], [4.35, 5.27, 8.737], [6.373, 3.944, 7.128], [2.387, 8.076, 10.614], [0.784, 9.171, 7.496], [3.167, 4.187, 8.618], [2.207, 5.346, 12.73], [0.758, 4.855, 12.048], [6.188, 0.344, 5.598], [8.029, 0.079, 7.444], [1.421, 7.861, 8.181], [0.564, 4.501, 10.437], [2.064, 2.247, 7.369], [4.922, 0.519, 7.951], [5.879, 2.148, 11.719], [10.311, 8.581, 6.359], [8.949, 4.845, 6.11], [3.718, 6.763, 8.816], [6.892, 0.95, 18.034], [7.662, 6.864, 12.6], [8.474, 4.595, 8.943], [4.58, 0.86, 9.472], [1.906, 10.106, 6.812], [2.13, 1.106, 6.236], [8.939, 1.396, 11.428], [5.07, 1.144, 6.451], [5.334, 5.141, 7.468], [4.767, 9.9, 11.987], [5.963, 8.933, 12.444], [5.656, 1.869, 10.153], [7.64, 5.877, 9.348], [7.746, 10.481, 5.838], [3.649, 1.097, 5.652], [9.071, 6.394, 5.605], [5.261, 4.824, 9.983], [5.406, 3.616, 12.254], [9.815, 1.931, 7.337], [0.899, 1.515, 5.237], [5.008, 0.963, 12.557], [9.45, 4.824, 7.667], [9.256, 0.728, 8.276], [8.181, 7.773, 7.765], [7.981, 8.925, 5.398], [3.221, 5.026, 11.493], [7.428, 1.913, 12.038], [8.751, 1.072, 5.121], [2.19, 8.421, 12.166], [6.828, 8.013, 10.224], [1.159, 3.144, 9.816], [1.909, 9.118, 20.06], [7.064, 9.192, 23.45], [5.39, 7.464, 18.0], [8.814, 6.608, 22.351], [5.312, 1.356, 22.349], [3.535, 5.07, 19.665], [5.312, 6.605, 22.352], [1.773, 3.79, 20.021], [7.003, 4.932, 19.69], [0.014, 8.481, 18.476], [8.68, 2.4, 18.227], [8.812, 1.166, 19.965], [1.811, 10.487, 23.82], [8.774, 3.814, 19.852], [0.067, 5.199, 21.872], [1.824, 1.153, 20.251], [0.063, 9.194, 23.451], [1.812, 6.606, 22.356], [0.06, 10.448, 21.867], [10.39, 0.333, 14.416], [3.816, 6.172, 17.812], [3.561, 10.444, 21.865], [0.063, 3.942, 23.453], [7.064, 2.469, 22.061], [1.81, 2.793, 23.876], [5.242, 3.814, 19.804], [8.712, 7.686, 18.597], [0.511, 0.696, 18.198], [5.351, 0.867, 20.196], [8.814, 8.043, 23.878], [9.107, 0.722, 16.683], [5.312, 10.484, 23.821], [7.201, 10.41, 19.838], [0.064, 7.725, 22.061], [1.591, 1.791, 16.187], [1.471, 9.465, 16.313], [8.811, 10.485, 23.825], [3.492, 10.315, 19.795], [8.814, 1.357, 22.35], [3.563, 9.192, 23.449], [0.154, 9.974, 19.812], [1.813, 8.046, 23.879], [6.872, 8.874, 18.613], [7.096, 6.265, 18.144], [7.065, 10.442, 21.865], [3.562, 7.718, 22.063], [5.277, 6.38, 20.126], [8.786, 9.11, 20.139], [8.57, 8.427, 16.647], [5.192, 2.426, 18.202], [0.062, 2.476, 22.058], [7.282, 9.914, 16.619], [8.842, 6.335, 20.225], [7.064, 7.719, 22.062], [8.81, 5.234, 23.822], [1.841, 2.347, 18.584], [3.384, 3.624, 18.129], [7.036, 3.492, 18.111], [5.313, 2.792, 23.875], [3.559, 5.192, 21.869], [0.038, 4.9, 19.788], [4.127, 8.826, 18.676], [7.06, 5.193, 21.867], [3.562, 2.469, 22.062], [5.311, 5.234, 23.825], [3.562, 3.941, 23.452], [8.814, 2.793, 23.878], [1.81, 1.358, 22.347], [4.978, 2.636, 16.255], [5.313, 8.044, 23.876], [7.063, 3.94, 23.45], [1.813, 5.236, 23.832], [2.05, 7.75, 18.244], [5.862, 8.396, 16.249], [6.864, 0.424, 15.002], [1.94, 6.989, 12.914], [1.265, 4.728, 16.119], [3.533, 1.098, 18.244], [3.534, 4.438, 16.006], [10.063, 4.82, 16.416], [2.804, 4.679, 14.003], [0.492, 0.402, 16.252], [9.493, 8.411, 13.83], [9.964, 5.906, 17.936], [9.398, 5.787, 15.112], [0.06, 3.396, 18.166], [8.59, 1.91, 14.255], [7.788, 7.382, 14.782], [9.046, 3.308, 16.151], [9.805, 6.852, 12.167], [4.747, 0.932, 14.953], [1.785, 6.267, 20.042]]}, "structure_after_r2SCAN": {"cell_angstrom": [10.5, 10.5, 29.0], "elements": "Si O Si Si Si O O O O Si O O Si O O O O O Si O O Si O O Si Si O Si O Si O O O O Si O O Si O Si O O O Si Si O Si Si Si O Si O O O Si O O O O O O O O Si O O O O O Si O O O Hf Hf Hf Hf Hf Hf O Hf O Hf O O O O O Hf Hf O O O O Hf O O O Hf O O O O O Hf O O O O Hf Hf Hf Hf O O O O O O O O Hf O Hf O O O Hf O O O O Hf O O O O Hf O Hf O O Hf O Ca O O O O O Ca W O W O O O O Ca Ca O Ca Ca O", "tags": "11110110001110111110001100100110001001000111100100111100011001000011011112122121111121212221122221111212121121221211221111211221112211222222122211111111111111111111", "positions_angstrom": [[10.059, 9.879, 13.141], [9.268, 10.511, 11.892], [6.475, 7.539, 11.714], [2.17, 7.068, 9.345], [8.864, 7.868, 6.28], [9.8, 2.548, 12.202], [1.241, 5.78, 9.69], [5.533, 2.681, 6.617], [7.373, 4.471, 5.977], [2.384, 2.802, 8.833], [3.457, 9.299, 12.708], [9.455, 4.378, 10.208], [4.853, 4.971, 11.487], [10.433, 10.126, 8.508], [4.594, 10.033, 10.412], [8.872, 1.364, 9.72], [9.436, 7.642, 10.212], [3.16, 1.607, 9.606], [8.121, 7.432, 9.37], [9.747, 3.645, 5.328], [7.304, 3.575, 8.421], [9.928, 2.061, 5.708], [5.222, 6.464, 11.963], [0.918, 9.211, 12.542], [4.35, 5.27, 8.737], [6.373, 3.944, 7.128], [2.332, 7.997, 10.666], [0.784, 9.171, 7.496], [3.167, 4.187, 8.618], [2.262, 5.265, 12.722], [0.791, 4.897, 12.057], [6.188, 0.344, 5.598], [8.029, 0.079, 7.444], [1.421, 7.861, 8.181], [0.555, 4.505, 10.446], [2.064, 2.247, 7.369], [4.922, 0.519, 7.951], [5.905, 2.115, 11.652], [10.311, 8.581, 6.359], [8.949, 4.845, 6.11], [3.718, 6.763, 8.816], [6.759, 1.716, 17.811], [7.592, 6.869, 12.604], [8.471, 4.604, 8.935], [4.572, 0.851, 9.468], [1.906, 10.106, 6.812], [2.13, 1.106, 6.236], [8.987, 1.51, 11.345], [5.07, 1.144, 6.451], [5.334, 5.141, 7.468], [4.772, 9.927, 12.018], [5.985, 8.953, 12.461], [5.645, 1.906, 10.089], [7.627, 5.882, 9.335], [7.746, 10.481, 5.838], [3.649, 1.097, 5.652], [9.071, 6.394, 5.605], [5.282, 4.81, 9.971], [5.442, 3.598, 12.257], [9.815, 1.931, 7.337], [0.899, 1.515, 5.237], [4.98, 1.012, 12.495], [9.45, 4.824, 7.667], [9.256, 0.728, 8.276], [8.181, 7.773, 7.765], [7.981, 8.925, 5.398], [3.243, 4.947, 11.465], [7.44, 1.85, 11.96], [8.751, 1.072, 5.121], [2.237, 8.347, 12.223], [6.8, 8.02, 10.2], [1.162, 3.145, 9.828], [1.757, 9.912, 19.795], [6.944, 9.958, 23.224], [5.25, 8.213, 17.821], [8.694, 7.374, 22.125], [5.192, 2.123, 22.122], [3.401, 5.847, 19.455], [5.192, 7.372, 22.126], [1.652, 4.551, 19.834], [6.924, 5.684, 19.469], [-0.153, 9.335, 18.152], [8.58, 3.115, 17.991], [8.682, 1.914, 19.763], [1.691, 11.253, 23.593], [8.7, 4.555, 19.625], [-0.053, 5.966, 21.646], [1.696, 1.925, 20.03], [-0.056, 9.961, 23.225], [1.692, 7.373, 22.129], [-0.06, 11.215, 21.64], [10.308, 0.556, 14.275], [3.644, 6.951, 17.627], [3.441, 11.21, 21.638], [-0.056, 4.709, 23.226], [6.944, 3.236, 21.834], [1.691, 3.559, 23.65], [5.116, 4.599, 19.554], [8.577, 8.463, 18.319], [0.318, 1.53, 17.977], [5.228, 1.629, 19.985], [8.694, 8.81, 23.652], [8.944, 1.327, 16.4], [5.192, 11.251, 23.595], [7.063, 11.17, 19.614], [-0.056, 8.491, 21.834], [1.314, 2.361, 15.784], [1.53, 10.138, 16.247], [8.691, 11.252, 23.599], [3.368, 11.103, 19.566], [8.694, 2.123, 22.124], [3.444, 9.959, 23.223], [-0.002, 10.759, 19.572], [1.693, 8.813, 23.653], [6.711, 9.62, 18.409], [6.973, 7.002, 17.922], [6.945, 11.209, 21.639], [3.442, 8.485, 21.837], [5.151, 7.151, 19.915], [8.651, 9.864, 19.886], [8.306, 9.146, 16.4], [5.075, 3.24, 17.967], [-0.057, 3.243, 21.832], [7.008, 10.664, 16.366], [8.72, 7.092, 19.981], [6.944, 8.486, 21.835], [8.69, 6.001, 23.596], [1.713, 3.124, 18.39], [3.214, 4.423, 17.9], [6.963, 4.236, 17.935], [5.193, 3.559, 23.649], [3.439, 5.958, 21.643], [-0.08, 5.68, 19.567], [4.017, 9.598, 18.504], [6.941, 5.96, 21.641], [3.442, 3.236, 21.835], [5.191, 6.0, 23.599], [3.442, 4.707, 23.226], [8.695, 3.56, 23.652], [1.69, 2.125, 22.121], [4.929, 3.656, 16.088], [5.193, 8.81, 23.649], [6.943, 4.707, 23.224], [1.693, 6.002, 23.605], [1.91, 8.538, 18.029], [5.66, 9.053, 16.043], [6.558, 1.278, 14.842], [2.144, 6.904, 13.018], [1.109, 5.431, 15.652], [3.414, 1.9, 18.011], [3.388, 5.339, 15.852], [9.962, 5.483, 16.22], [2.941, 4.499, 13.932], [0.364, 0.931, 16.081], [9.252, 8.681, 13.728], [9.901, 6.66, 17.682], [9.098, 6.387, 15.01], [-0.015, 4.208, 17.924], [8.526, 2.364, 14.149], [7.425, 7.946, 14.66], [8.958, 3.933, 15.99], [9.737, 6.986, 12.256], [4.482, 2.361, 14.45], [1.658, 7.049, 19.841]]}, "run_times": ["melt and quench of 2 cells with the learned potential PET-MAD, 64 runs (164 atoms): 2,000 to 4,723 s each on 4 vCPUs (AMD EPYC, Intel Xeon).", "r²SCAN relaxation, 128 runs (164 atoms): 108 to 701 s each on 16 vCPUs (AMD EPYC, Intel Xeon).", "HSE06 single point, 4 runs (164 atoms): 412 to 460 s each on 16 vCPUs (AMD EPYC)."]}